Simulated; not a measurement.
{"formula": "Cu3Ag", "space_group": "Cmmm", "property": "optical response and colour of a metal", "method": {"name": "r²SCAN", "program": "dft", "known_error": "In our tests on 21 metals, its reflectance near 633 nm missed the measured one by 4 percentage points in the median, but by 19 to 28 in copper, TiN and AuAl₂, and in an earlier test by 38 in VN."}, "notes": ["The spectrum is that of independent particles, without local fields or spin–orbit coupling. The free electrons' damping isn't calculated, but taken as 0.1 eV. The transitions between bands are smeared by 0.1 eV, and their lifetimes, which would smooth peaks and dips, are left out.", "A reflectance is a flat surface's at normal incidence, and the colour is that of its mirror reflection in daylight. They and ε are means over polarisations. The film is free-standing and has that mean ε, and the sunlight is AM1.5G. The sphere is far smaller than the wavelength, and a value for a range is a mean over photon energy.", "r²SCAN puts the filled d bands of Cu and Ag too high, so any transitions from them begin too low, in a true metal by some tenths of an eV.", "The lowest plasmon is taken as the first energy at which ε₁ rises through zero with an ε₂ under 2, or under 5 if that zero is sharp."], "caution": "The crystal's structure or ground state is in some doubt; see the notes after the results.", "values": {"unscreened_plasma_energy_of_free_electrons_eV": 8.53, "least_unscreened_plasma_energy_over_polarisations_eV": 8.43, "polarisation_of_plasmon_and_onset": "none, as they are those of the mean ε", "lowest_plasmon_eV": null, "interband_onset_eV": null, "reflectance_percent": {"450 nm": 57, "550 nm": 67, "633 nm": 76, "650 nm": 79}, "permittivity_at_633_nm": {"ε1": -11, "ε2": 6.3}, "interband_ε2": {"0.5 eV": 26, "0.75 eV": 7.0, "1 eV": 3.1, "1.25 eV": 1.7, "1.5 eV": 1.1, "2 eV": 5.8, "3 eV": 6.0, "5 eV": 5.3}, "plasmonic_quality_−ε1/ε2_at_633_nm": 1.7, "colour_CIELAB": {"L*": 86, "a*": 2, "b*": 9, "C*": 9}, "sunlight_absorbed_by_an_opaque_piece_percent": 18, "daylight_through_a_10_nm_film_percent": 43, "width_of_hyperbolic_range_eV": 0.0, "absorption_of_a_small_sphere_in_water_um2_per_um3": {"400 to 700 nm": 30, "700 to 1350 nm": 0.93}, "mean_interband_ε2_from_800_to_2500_nm": 5.5}, "structure": {"cell": {"a": 5.44, "b": 14.135, "c": 2.697}, "sites": [["Cu", "4e", 0.25, 0.25, 0], ["Cu", "4g", 0.2191, 0, 0], ["Cu", "4j", 0, 0.1296, 0.5], ["Ag", "4j", 0, 0.3802, 0.5]], "relaxed_in": "r²SCAN", "starting_structure": "a calculated one from the Open Quantum Materials Database"}, "ground_state": {"method": "r²SCAN", "program": "dft", "energy_above_hull_meV_per_atom": 100, "magnetic_order": "none"}, "notes_on_the_results": {"notes": ["The free electrons' plasma energy is 8.53 eV (8.4 along a, 8.5 along b and 8.7 along c). The mean ε₁ first rises through zero at 8.53 eV, but with an ε₂ of 2.1 that is too damped to count as a plasmon. With such a loss a zero counts only if its width is under a fifth of its energy, and this one's width is 5.72 eV. The mean ε has no plasmon up to 24 eV.", "Up to 8 eV, the mean ε₂ of the transitions between bands has local peaks of 6.7 at 2.3 eV and 6.8 at 4.4 eV. It is already over 1 at 0.3 eV, the lowest energy that is looked at, so no onset is given.", "At 633 nm, depending on the polarisation, it reflects 76% along a, 74% along b and 77% along c, a contrast of 3 points.", "The absorption of a small sphere of it in water has no strong, clear peak between 0.5 and 5 eV, but rises to 95 μm² per μm³ by 5 eV. The sphere's plasmon needs ε₁ near −3.5 and a small ε₂.", "The remaining notes are on the crystal's structure and ground state.", "Another structure of this formula, one from OQMD in space group P4/nmm, lies 42 meV per atom below the crystal."]}, "run_times": {"this_property": ["r²SCAN single point with independent-particle optics (8 atoms, 540 k-points, 270-point k-mesh for the optics, 114 bands, k·p interpolation between the k-points): 2.6 min on 4 vCPUs (Intel Xeon)."]}}